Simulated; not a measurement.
{"formula": "MgSnAsP", "space_group": "I2_12_12_1", "property": "Mössbauer parameters", "of": {"nucleus": "119Sn"}, "method": {"name": "r²SCAN+rVV10", "program": "dft", "known_error": "In our tests its isomer shifts missed 27 measured ones by 0.12 mm/s on average, and its splittings were typically a quarter off, and too large for tin(II)."}, "notes": ["The parameters are for atoms at rest. The splitting has the sign of eQVzz, for the excited nucleus's tabulated quadrupole moment Q of −132 mb (Stone, IAEA, INDC(NDS)-0833, 2021).", "The isomer shift is against CaSnO₃ or SnO₂, from the density at the nucleus by a straight line that is fitted to measured shifts. How well it ranks similar crystals hasn't been tested.", "Spin–orbit coupling is left out, which can move the gradients at and beside Sn. In our tests it moved some heavy elements' by next to nothing, and Bi's in Bi₂Se₃ by over half.", "The remaining notes are on the crystal's structure and ground state.", "The gap in r²SCAN+rVV10 is typically 20 to 30% too narrow, by our tests."], "structure": {"cell": {"a": 5.931, "b": 6.012, "c": 11.677}, "sites": [["Mg", "4c", 0, 0.25, 0.1169], ["Sn", "4c", 0, 0.25, 0.6236], ["As", "4a", 0.7562, 0, 0.25], ["P", "4b", 0.25, 0.9916, 0]], "relaxed_in": "r²SCAN+rVV10", "starting_structure": "a calculated one from the Open Quantum Materials Database"}, "values": {"sites": {"Sn": {"isomer_shift_mm_per_s": 1.65, "quadrupole_splitting_mm_per_s": 0.07, "Vzz_1e21_V_per_m2": -0.82, "asymmetry": 0.42, "Vzz_axis": "at 85° to its shortest bond (to P)"}}}, "ground_state": {"method": "r²SCAN+rVV10", "program": "dft", "energy_above_hull_meV_per_atom": 3, "magnetic_order": "none"}, "notes_on_the_results": {"notes": ["By Löwdin's projections, Sn's valence shell holds 1.26 s and 2.22 p electrons, of which the p orbital along the axis of Vzz holds 0.75 electrons, and the two across it 0.73 each on average. These counts move charge from anions to cations, so they compare only between sites with like neighbours, and to about 0.03 electron. So small an imbalance says little about the gradient. In a few test crystals an s electron was worth about +3.6 mm/s of shift, and a p electron −0.4."]}, "run_times": {"this_property": ["r²SCAN+rVV10 single point with electric field gradients (8 atoms, 200 k-points): 44 s on 4 vCPUs (Intel Xeon).", "r²SCAN+rVV10 single point (8 atoms, 200 k-points): 45 s on 4 vCPUs (Intel Xeon).", "Together these used 5.9 vCPU-minutes."]}}